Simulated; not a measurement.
{"formula": "Sc8GeAs3Te4", "space_group": "R-3m", "property": "optical response and colour of a metal", "method": {"name": "r²SCAN", "program": "dft", "known_error": "In our tests on 21 metals, its reflectance near 633 nm missed the measured one by 4 percentage points in the median, but by 19 to 28 in copper, TiN and AuAl₂, and in an earlier test by 38 in VN."}, "notes": ["The spectrum is that of independent particles, without local fields or spin–orbit coupling. The free electrons' damping isn't calculated, but taken as 0.1 eV. The transitions between bands are smeared by 0.1 eV, and their lifetimes, which would smooth peaks and dips, are left out.", "A reflectance is a flat surface's at normal incidence, and the colour is that of its mirror reflection in daylight. They and ε are means over polarisations. The film is free-standing and has that mean ε, and the sunlight is AM1.5G. The sphere is far smaller than the wavelength, and a value for a range is a mean over photon energy. The dip is the lowest clear local minimum from 390 to 750 nm, and its place is only rough.", "The lowest plasmon is taken as the first energy at which ε₁ rises through zero with an ε₂ under 2, or under 5 if that zero is sharp. The strongest peak of energy loss can lie far higher. Over 8 eV ε₁ often grazes zero, so the plasmon can be many eV wide, and another zero could have counted. Its energy hasn't been tested against measurement."], "values": {"unscreened_plasma_energy_of_free_electrons_eV": 3.49, "least_unscreened_plasma_energy_over_polarisations_eV": 2.63, "polarisation_of_plasmon_and_onset": "across c", "lowest_plasmon_eV": 16.83, "interband_onset_eV": null, "reflectance_percent": {"450 nm": 35, "550 nm": 35, "633 nm": 37, "650 nm": 38}, "permittivity_at_633_nm": {"ε1": 6.7, "ε2": 11}, "dip_in_reflectance": {"wavelength_nm": 480, "reflectance_percent": 34}, "interband_ε2": {"0.5 eV": 1.1, "0.75 eV": 1.1, "1 eV": 2.5, "1.25 eV": 8.3, "1.5 eV": 9.9, "2 eV": 10, "3 eV": 9.8, "5 eV": 8.8}, "colour_CIELAB": {"L*": 66, "a*": 2, "b*": 1, "C*": 2}, "sunlight_absorbed_by_an_opaque_piece_percent": 61, "daylight_through_a_10_nm_film_percent": 41, "width_of_hyperbolic_range_eV": 0.2, "absorption_of_a_small_sphere_in_water_um2_per_um3": {"400 to 700 nm": 12, "700 to 1350 nm": 6.9}, "mean_interband_ε2_from_800_to_2500_nm": 4.5}, "structure": {"cell": {"a": 7.983, "c": 20.022}, "sites": [["Sc", "6c", 0, 0, 0.2619], ["Sc", "18h", 0.1653, 0.8347, 0.0719], ["Ge", "3a", 0, 0, 0], ["As", "9e", 0.5, 0, 0], ["Te", "3b", 0, 0, 0.5], ["Te", "9d", 0.5, 0, 0.5]], "relaxed_in": "r²SCAN", "starting_structure": "a calculated one from the Alexandria database"}, "ground_state": {"method": "r²SCAN", "program": "dft", "energy_above_hull_meV_per_atom": 24, "magnetic_order": "none"}, "notes_on_the_results": {"notes": ["The free electrons' plasma energy is 3.49 eV (3.9 across c and 2.6 along c). The plasmon is given for light polarised across c, where the crystal conducts best. That polarisation's ε₁ first rises through zero at 0.99 eV, but with an ε₂ of 4.3 that is too damped to count as a plasmon. With such a loss a zero counts only if its width is under a fifth of its energy, and this one's width is 0.25 eV, which depends on the assumed damping. The lowest zero that is sharp, or has little loss, is the plasmon at 16.83 eV. By axis, the lowest plasmons are: none under 8 eV (a zero at 0.99 eV is too damped) across c and 0.64 eV along c.", "Up to 8 eV, the mean ε₂ of the transitions between bands has local peaks of 11 at 1.8 eV, 12 at 4.3 eV and 7.3 at 6.7 eV. For light polarised across c, the ε₂ of the transitions between bands is already over 1 at 0.3 eV, the lowest energy that is looked at, so no onset is given. A clear window, in which it stays under 1 just above the plasmon, is looked for only where the plasmon lies under 5 eV.", "At 633 nm, depending on the polarisation, it reflects 36% across c and 39% along c, a contrast of 3 points.", "Between 0.5 and 5 eV, a small sphere of it in water absorbs with its most prominent peak at 0.90 eV, where its cross-section for each volume is 16 μm² per μm³ and ε is −3.6 + 4.1i for the polarisation that absorbs most. By 5 eV that cross-section has risen further, to 55. The sphere's plasmon needs ε₁ near −3.5 and a small ε₂.", "From 0.69 eV to 0.89 eV the crystal is hyperbolic: ε₁ is negative for one polarisation and positive for another, and in both larger in size than ε₂. The loss matters least at 0.76 eV, where ε is −12 + 4.7i across c and 5.7 + 2.0i along c. Its lower end is set by the positive ε₁, and just beyond it ε is 2.0 + 2.6i along c. Its upper end is set by the negative ε₁, and just beyond it ε is −3.6 + 4.1i across c."]}, "run_times": {"this_property": ["r²SCAN single point with independent-particle optics (16 atoms, 6×6×6 k-mesh, 250 bands, k·p interpolation between the k-points): 2.8 min on 4 vCPUs (AMD EPYC)."]}}